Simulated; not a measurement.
{"formula": "Nd(HCO2)3", "space_group": "R3m", "property": "elastic stiffness", "method": {"name": "r²SCAN, from the stresses under strains of about 1% with the atoms relaxed, at 0 K", "program": "our DFT code", "known_error": "In our tests of r²SCAN on semiconductors and insulators without moments, the bulk modulus was typically 6% from the measured one (167 crystals), and the shear modulus 4%, mostly too high (57)."}, "notes": ["The constants are the independent ones, in Voigt's notation, with x along a and y in the plane of a and b.", "The first three moduli are a polycrystal's, as Hill's means of Reuss's and Voigt's bounds, and they give the sound speeds and the Debye temperature. The hydrostatic bulk modulus is a single crystal's, in the limit of zero pressure. The minimum conductivity is Cahill's estimate of what vibrations alone would carry in the same solid fully disordered, at high temperature, and isn't the crystal's.", "Cahill's estimate counts every atom, as if the stiff vibrations within a molecule carried heat like the rest, so it may be far too high.", "An elastically stable crystal can still have unstable vibrations.", "With 4f held in the core, any softening from those electrons' order or their response to a strain is left out. In our tests on 19 such crystals of trivalent lanthanides, eight of them elements, the bulk modulus was typically 4% from the measured one.", "The remaining notes are on the crystal's structure and ground state.", "Nd is calculated as trivalent, with its 4f electrons held in the core, so their moment and levels are left out. Its PAW file is pslibrary's, regenerated with an added f projector that was set by agreement with VASP.", "The gap in r²SCAN is usually too narrow, but the 4f levels that are left out, above all Pr's and Tb's, can really lie inside a wide gap, and make the real one narrower still."], "values": {"bulk_modulus_GPa": 83.6, "shear_modulus_GPa": 33.1, "young_modulus_GPa": 87.7, "poisson_ratio": 0.33, "elastically_stable": true, "elastic_constants_GPa": {"C11": 136, "C12": 70.2, "C13": 53.5, "C33": 129, "C44": 32.6, "C14": -9.5}, "density_g_per_cm3": 3.51, "hydrostatic_bulk_modulus_GPa": 83.3, "bulk_modulus_bounds_GPa": [83.3, 83.9], "shear_modulus_bounds_GPa": [31.7, 34.5], "universal_anisotropy_index": 0.44, "bulk_over_shear_modulus": 2.53, "young_moduli_along_x_y_z_GPa": [87.3, 87.3, 101], "linear_compressibilities_along_x_y_z_per_TPa": [3.63, 3.63, 4.74], "longitudinal_sound_speed_km_per_s": 6.03, "transverse_sound_speed_km_per_s": 3.07, "mean_sound_speed_km_per_s": 3.44, "debye_temperature_K": 473, "minimum_lattice_thermal_conductivity_W_per_m_K": 1.4}, "structure": {"cell": {"a": 10.588, "c": 4.082}, "sites": [["Nd", "3a", 0, 0, 0], ["H", "9b", 0.1613, 0.8387, 0.4634], ["C", "9b", 0.1802, 0.8198, 0.2082], ["O", "9b", 0.1339, 0.8661, 0.983], ["O", "9b", 0.2485, 0.7515, 0.1628]], "relaxed_in": "r²SCAN", "starting_structure": "a measured one from the Crystallography Open Database"}, "ground_state": {"method": "r²SCAN", "program": "our DFT code", "energy_above_hull_meV_per_atom": 122, "magnetic_order_without_4f_moments": "none"}, "run_times": {"this_property": ["Our DFT code, r²SCAN relaxation in a fixed cell for the elastic constants, 4 runs (13 atoms, 175 k-points): from 14 s (5 steps) to 19 s (6 steps) on 16 vCPUs (AMD EPYC), summing to 68 s.", "Our DFT code, r²SCAN relaxation in a fixed cell for the elastic constants (13 atoms, 175 k-points, 3 steps): 17 s on 4 vCPUs (AMD EPYC).", "Together these used 19 vCPU-minutes."]}}